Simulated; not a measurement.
{"formula": "Ba20Ta8O39", "space_group": "C2", "property": "magnetic moments under pressure", "method": {"name": "r²SCAN, from cells of slightly less and more volume with the shape and atoms relaxed, at 0 K", "program": "dft", "known_error": "In our tests of r²SCAN on three strongly magnetic metals, the net moment's fall with pressure was within 12% of the measured one in two of them, but three times too small in YFe₂, and in 29 crystals whose d ln m/d ln V was 1 or more, another meta-GGA found no magnetic order in half, and typically differed by a factor of two in the rest."}, "notes": ["The values leave out spin–orbit coupling.", "The remaining notes are on the crystal's structure and ground state.", "Without a U, r²SCAN can turn an insulating oxide or halide with moments into a metal.", "r²SCAN can give a metal moments that are too large, or that the real one lacks, and can choose the wrong order."], "structure": {"cell": {"a": 10.736, "b": 6.029, "c": 35.146, "beta": 93.52}, "sites": [["Ba", "4c", 0.0109, 0.0063, 0.5937], ["Ba", "4c", 0.044, 0.5069, 0.1195], ["Ba", "4c", 0.0593, 0.4966, 0.2256], ["Ba", "4c", 0.113, 0.0036, 0.8292], ["Ba", "4c", 0.1276, 0.9948, 0.9354], ["Ba", "4c", 0.1384, 0.5038, 0.3361], ["Ba", "4c", 0.1718, 0.506, 0.5352], ["Ba", "4c", 0.1894, 0.5, 0.6444], ["Ba", "4c", 0.203, 0.9971, 0.0457], ["Ba", "4c", 0.23, 0.0007, 0.2449], ["Ta", "2a", 0, 0.4328, 0], ["Ta", "2b", 0, 1.0048, 0.5], ["Ta", "4c", 0.0665, 0.9373, 0.7099], ["Ta", "4c", 0.1561, 0.5061, 0.4354], ["Ta", "4c", 0.2153, 0.0034, 0.1452], ["O", "2a", 0, 0.1123, 0], ["O", "4c", 0.0021, 0.5073, 0.597], ["O", "4c", 0.0199, 0.0811, 0.7548], ["O", "4c", 0.0443, 0.5816, 0.9553], ["O", "4c", 0.0584, 0.0555, 0.1124], ["O", "4c", 0.0651, 0.6177, 0.71], ["O", "4c", 0.079, 0.7526, 0.469], ["O", "4c", 0.0792, 0.2569, 0.4687], ["O", "4c", 0.1108, 0.9213, 0.3099], ["O", "4c", 0.124, 0.7936, 0.1781], ["O", "4c", 0.114, 0.0868, 0.6654], ["O", "4c", 0.1276, 0.4516, 0.8223], ["O", "4c", 0.1725, 1.0054, 0.5324], ["O", "4c", 0.1743, 0.2524, 0.1798], ["O", "4c", 0.1788, 0.4113, 0.0181], ["O", "4c", 0.1957, 0.7118, 0.8875], ["O", "4c", 0.2201, 0.2746, 0.4023], ["O", "4c", 0.2185, 0.7413, 0.4032], ["O", "4c", 0.2419, 0.2507, 0.8892], ["O", "4c", 0.2453, 0.9159, 0.7281]], "relaxed_in": "r²SCAN", "starting_structure": "a guess, made by putting other elements into another crystal's structure, and relaxing or resizing it with learned potentials"}, "values": {"log_moment_slope_with_log_volume": null, "hydrostatic_bulk_modulus_GPa": 94.7}, "ground_state": {"method": "r²SCAN", "program": "dft", "energy_above_hull_meV_per_atom": 10, "magnetic_order": "antiferromagnetic"}, "notes_on_the_results": {"notes": ["With 2% less and more volume (steps of 0.02 in ln V), and the shape and atoms relaxed, in the same magnetic order, the pressure changes by +1.99 and −1.80 GPa, which is a bulk modulus of 94.7 GPa. Each 1% of volume changes a by 0.26%, b by 0.48% and c by 0.26%, and the angles too.", "The moments are too weak for a slope, at 0.016 μB per atom. From the squeezed cell to the stretched one, the integral of the spin density's size is 0.015, 0.016 and 0.016 μB per atom.", "The remaining notes are on the crystal's structure and ground state.", "The ground state's Fermi level lies about 0.8 eV above a gap of about 3.1 eV, with 4 electrons between them for every 134 atoms."]}, "run_times": {"this_property": ["r²SCAN relaxation in a fixed cell, 7 runs (134 atoms, 50 k-points, spin-polarised): from 2.5 h (7 steps) to 6.0 h (8 steps) on 32 vCPUs, summing to 30 h."]}}